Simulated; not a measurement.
{"property": "formation energy and charge levels of a defect in a 2D semiconductor or insulator", "host": "monolayer SnO (litharge type)", "formula": "SnO", "defect": "Ti on a site of Sn", "symbol": "Ti_Sn", "series": ["Atoms on a site of Sn, in monolayer SnO, with what is put in changing", "Monolayers with Ti on the site of a cation, with the host changing"], "method": "Plane-wave PAW DFT in our DFT code, on a free-standing monolayer that repeats only in its plane, with no symmetry and no vibrations. r²SCAN+rVV10 made 79 rough relaxations in a cell of 64 sites at one k-point, from different sites, remade bonds, random moves and net spins, and from the lowest neutral shapes among 120 relaxations in a learned potential. The search had no starts from the learned potential PET-MAD. In 3,051 other cases its starts gave a neutral form over 0.1 eV (4% of a typical gap) below the other first starts' in 1.0%, and such a form of another defect in 2.4%. That test covered only neutral states. r²SCAN+rVV10 relaxed the lowest few at each charge in the main cell of 100 sites at Γ, and HSE06, which has no dispersion here, relaxed the lowest few of those, and each charge's shape at the next. r²SCAN+rVV10 also tried HSE06's lowest. rev-vdW-DF2 relaxed only r²SCAN+rVV10's lowest, or failing that HSE06's. Each of these three functionals has its own lattice, which is held. Forces were brought under 0.025 eV/Å. The charges from −2 to +2 were tried. The screened hybrid is a single point on HSE06's structure. It is r²SCAN with a share of exact exchange that follows the sheet's calculated screening, from 21% at short range to 100% at long range. Spin–orbit coupling is only in the values that name it, which are single points with any moment along the normal. Each listed charge's lowest state in the main cell was tested by our DFT code's search for lower electronic states. A charged cell is corrected to a lone defect by our own form of the dielectric-slab correction (after Komsa and others, Phys. Rev. X 4, 031044), with r²SCAN+rVV10's static polarisabilities and the far atoms' potentials.", "lab_check_and_known_error": "This kind missed its lab check for levels, sites and ionisation energies, and passed it for the type of doping. The levels were measured by tunnelling in Mo and W dichalcogenides on substrates, while these sheets are free, and are themselves uncertain by 0.1 to 0.35 eV. With spin–orbit shifts added, HSE06's one-electron levels missed 21 measured depths by 0.30 eV on average (14% of the gap, against a mark of 10%), mostly by being shallower, and ordered 87% of clearly different pairs rightly. Its charge transition levels missed 12 by 0.29 eV (15%), the screened hybrid's by 0.27 (14%), and both ordered only 55% rightly. HSE06 had the measured type of doping in 24 of 26 cases, and the site, shape or spin in 10 of 14, some of them measured on thicker crystals, and two hosts' ionisation energies missed by 3% on average. Before doubtful measurements were set aside those were 25 of 29, 10 of 15 and, for three hosts, 6%. No formation energy was checked against a measurement. In r²SCAN+rVV10, and mostly in Mo and W dichalcogenides, a cell about twice as large moved formation energies and levels by 0.02 eV on average (under 1% of the mean energy or gap), though a shallow carrier's can move by 0.2. In that functional VASP repeated 49 formation energies to 0.02 eV on average (0.7% of their mean size), and 99 levels to under 0.01 eV (0.3% of the gap). In 59 cases from across this kind, a search with three times the starts found an HSE06 state that was over 0.1 eV lower (4% of a typical gap) at 10 of 195 charges, by up to 0.85 eV, though at none in a Mo or W dichalcogenide.", "definitions": "A defect counts as named while its guests stay near their sites and no other atom leaves its own by most of a bond. Other defects of the same atoms, such as swaps, weren't searched in full. Charge transition levels are thermodynamic, between the lowest shapes and spins found at each charge, and include the weakly screened energy of charging a sheet in vacuum. Of the band gaps, only the screened hybrid's and G₀W₀'s have that energy too, so a level just beyond another method's edge (a negative depth) can be inside a free sheet's gap. The screened hybrid's depths can be a few tenths of an eV too large, as its gap is mostly wider than G₀W₀'s and lacks spin–orbit coupling. A substrate or a dielectric would narrow the gap, and make donors and acceptors shallower. A carrier spreads over the cell if its mean weight on the outer half of the atoms is over 60% of that on all. A charge that is only such a carrier isn't counted, and a method that doesn't hold a charge has no value for its levels. A defect that is positive at mid-gap acts as a donor, and one that is negative as an acceptor, while a neutral one may still be a deep trap. There two charges are given where a level lies within 0.1 eV, and a neutral defect's spread carrier counts as given up. The screening length is 2π times the in-plane polarisability. One-electron levels are Kohn–Sham eigenvalues above that method's valence band, aligned by the far atoms with no charge correction. They're among the ten bands on either side of the last filled one, less those that spread over the cell. Without spin or spin–orbit coupling each holds two electrons. HSE06's solid reservoirs have r²SCAN+rVV10's cells, which are scaled to its own minimum unless they hold layers, chains or molecules. In a limit that is rich in one of the host's elements, the monolayer sets the other's, and no further compound is considered. A method in which the monolayer is unstable against its elements has no such limits. Heights count from the bent sheet, and nearest atoms are in Å from the defect's middle, with z along the normal. Moments are Hirshfeld's. A small v is a vacancy.", "notes": ["The defects' structures include a slight distortion of the whole sheet.", "Ti_Sn(+1) is counted, in r²SCAN+rVV10 and the runs that start from it, with another shape. There: One Ti lies 0.79 Å inwards and 0.22 Å sideways from a site of Sn, with 4 O at 1.92 (×3) and 1.93 Å and 5 Sn at 3.21, 3.23 (×2), 3.25 and 3.48 Å. The sheet bends by 0.2 Å across the cell.", "Ti_Sn(+1) ended with another shape in rev-vdW-DF2 than it started with.", "At the charge +2 the atoms ended in HSE06 as another defect than when neutral, or didn't settle, so the levels and the stable charges leave it out.", "The charge -3 wasn't tried, and may be stable too.", "In HSE06 and the screened hybrid the charge -2 is stable over less than 0.15 eV, which is within the method's error."], "host_values": {"lattice_constants_Å": {"HSE06": [3.778], "r²SCAN+rVV10": [3.755], "rev-vdW-DF2": [3.815]}, "bonds_in_HSE06_Å": {"Sn–O": [2.22]}, "band_gap_eV": {"HSE06": 3.99, "screened hybrid": 5.62, "r²SCAN+rVV10": 3.42, "rev-vdW-DF2": 3.05, "r²SCAN+rVV10 with spin–orbit coupling": 3.41, "G₀W₀ from r²SCAN, on HSE06's structure": 5.5}, "valence_band_from_the_vacuum_eV": {"HSE06": -6.1, "screened hybrid": -7.05, "r²SCAN+rVV10": -5.85, "rev-vdW-DF2": -5.58, "r²SCAN+rVV10 with spin–orbit coupling": -5.86}, "static_screening_length_in_r²SCAN+rVV10_Å": 35.6, "carriers_trapped_by_the_perfect_sheet": {"about": "In the same cells and methods, the sheet with no defect was searched for a pair of holes or of electrons that traps itself, from joined atoms and broken bonds, and in HSE06 for a single carrier, from a few distortions. A positive depth means that they are lower trapped than in the band, and a negative one that the state is metastable. No barrier to trapping was calculated, and none of this was checked against a measurement.", "states": [{"carriers": "an electron", "structure_in_HSE06": "Of the host's atoms, these have drawn apart: O–Sn from 2.22 to 3.40 Å (×2). The sheet bends by 0.2 Å across the cell. The largest moment is 0.62 μB, on Sn.", "transition": "(0/-1)", "below_the_conduction_band_eV": {"HSE06": 0.28, "screened hybrid": 0.99}}, {"carriers": "two electrons", "structure_in_HSE06": "Of the host's atoms, these have drawn together: Sn–Sn from 3.78 to 2.96 Å. Of the host's atoms, these have drawn apart: O–Sn from 2.22 to 3.37 Å (×2) and O–Sn from 2.22 to 3.41 Å (×2). The sheet bends by 0.2 Å across the cell.", "transition": "(0/-2)", "below_the_conduction_band_eV": {"HSE06": 0.14, "screened hybrid": 0.84, "r²SCAN+rVV10": -0.21}}, {"carriers": "a hole", "structure_in_HSE06": "No bond is made or broken. The largest moment is 0.52 μB, on Sn.", "transition": "(+1/0)", "above_the_valence_band_eV": {"HSE06": 0.01, "screened hybrid": 0.78}}, {"carriers": "two holes", "structure_in_HSE06": "One O lies 0.25 Å from the sheet's middle plane, with 1 O at 1.45 Å and 2 Sn at 2.18 and 2.20 Å. A site of O is empty, and around it Sn–Sn is 3.74, 3.85, 3.89, 4.02, 4.16 and 4.33 Å, against 3.54 and 3.78 Å in the perfect sheet. Of the host's atoms, these have drawn apart: O–Sn from 2.22 to 2.68 Å and O–Sn from 2.22 to 2.90 Å. The sheet bends by 0.3 Å across the cell.", "transition": "(+2/0)", "above_the_valence_band_eV": {"HSE06": -1.02, "screened hybrid": -0.39, "r²SCAN+rVV10": -1.55}}]}, "formation_energy_eV_per_formula_unit": {"HSE06": -2.35, "r²SCAN+rVV10": -2.63, "rev-vdW-DF2": -2.62}}, "formation_energy_when_neutral_eV": {"from hcp Ti and α-Sn": {"HSE06": -2.17, "r²SCAN+rVV10": -1.83, "rev-vdW-DF2": -1.82}, "on the two limits": "They are lower bounds, since a guest's own compounds with the host's elements may form first, which can raise them by several eV.", "Sn-rich, with Ti from hcp Ti": {"HSE06": -2.17, "r²SCAN+rVV10": -1.83, "rev-vdW-DF2": -1.82}, "O-rich, with Ti from hcp Ti": {"HSE06": -4.52, "r²SCAN+rVV10": -4.46, "rev-vdW-DF2": -4.44}}, "charge_with_the_Fermi_level_at_mid_gap": {"HSE06": "+1 or 0", "screened hybrid": "+1", "r²SCAN+rVV10": "0", "rev-vdW-DF2": "0"}, "charges_stable_within_the_gap": {"HSE06": [1, 0, -1, -2], "screened hybrid": [1, 0, -1, -2]}, "charge_transition_levels": [{"transition": "(+1/0)", "caution": "Some of these results are doubtful; see the notes after them.", "from_the_vacuum_eV": {"HSE06": -4.17, "screened hybrid": -4.06, "r²SCAN+rVV10": -4.48, "rev-vdW-DF2": -4.51, "r²SCAN+rVV10 with spin–orbit coupling": -4.5}, "above_the_valence_band_eV": {"HSE06": 1.93, "screened hybrid": 3.0, "r²SCAN+rVV10": 1.37, "rev-vdW-DF2": 1.07, "r²SCAN+rVV10 with spin–orbit coupling": 1.36}, "below_the_conduction_band_eV": {"HSE06": 2.06, "screened hybrid": 2.62, "r²SCAN+rVV10": 2.04, "rev-vdW-DF2": 1.98, "r²SCAN+rVV10 with spin–orbit coupling": 2.04}, "notes_on_the_results": {"caution": ["At the charge +1, r²SCAN+rVV10 has another shape or spin than HSE06, and rev-vdW-DF2 starts from that."]}}, {"transition": "(0/-1)", "from_the_vacuum_eV": {"HSE06": -2.94, "screened hybrid": -3.11, "r²SCAN+rVV10": -2.99, "rev-vdW-DF2": -2.8, "r²SCAN+rVV10 with spin–orbit coupling": -3.02}, "above_the_valence_band_eV": {"HSE06": 3.16, "screened hybrid": 3.95, "r²SCAN+rVV10": 2.86, "rev-vdW-DF2": 2.79, "r²SCAN+rVV10 with spin–orbit coupling": 2.84}, "below_the_conduction_band_eV": {"HSE06": 0.83, "screened hybrid": 1.67, "r²SCAN+rVV10": 0.55, "rev-vdW-DF2": 0.26, "r²SCAN+rVV10 with spin–orbit coupling": 0.57}}, {"transition": "(-1/-2)", "from_the_vacuum_eV": {"HSE06": -2.52, "screened hybrid": -2.57, "r²SCAN+rVV10": -2.56, "rev-vdW-DF2": -2.52, "r²SCAN+rVV10 with spin–orbit coupling": -2.58}, "above_the_valence_band_eV": {"HSE06": 3.58, "screened hybrid": 4.48, "r²SCAN+rVV10": 3.29, "rev-vdW-DF2": 3.06, "r²SCAN+rVV10 with spin–orbit coupling": 3.28}, "below_the_conduction_band_eV": {"HSE06": 0.41, "screened hybrid": 1.14, "r²SCAN+rVV10": 0.12, "rev-vdW-DF2": -0.02, "r²SCAN+rVV10 with spin–orbit coupling": 0.13}, "notes_on_the_results": {"caution": ["In HSE06 and the screened hybrid the perfect sheet's own level for trapped electrons is deeper than this one or within 0.2 eV of it, so in this step the defect holds them little better, if at all."]}}], "agreement_of_the_methods": "HSE06, r²SCAN+rVV10 and rev-vdW-DF2 agree on the sign of the formation energy from the elements, and span 0.35 eV, or 16% of the largest. HSE06, screened hybrid, r²SCAN+rVV10 and rev-vdW-DF2 disagree on its charge at mid-gap, though a level lies close to there. From the vacuum, the 4 functionals' (+1/0) levels span 0.45 eV, or 11% of HSE06's gap. From the vacuum, the 4 functionals' (0/-1) levels span 0.31 eV, or 8% of HSE06's gap. From the vacuum, the 4 functionals' (-1/-2) levels span 0.05 eV, or 1% of HSE06's gap.", "states": [{"charge": 1, "method": "HSE06", "net_spin_μB": 1, "structure": "One Ti lies 0.81 Å inwards and 0.09 Å sideways from a site of Sn, with 4 O at 1.88, 1.90 and 1.94 (×2) Å and 4 Sn at 3.14, 3.27, 3.30 and 3.43 Å. Of the host's atoms, these have drawn apart: O–Sn from 2.22 to 3.21 Å. The sheet bends by 0.2 Å across the cell.", "largest_moments_μB": ["Ti 0.88"], "Bader_charges_e": ["Ti +1.97"], "one_electron_levels_in_the_gap_eV": {"HSE06": ["0.30: up, filled, 65% on Ti, 18% on O, 17% on Sn", "3.60: up, empty, 62% on Sn, 25% on O, 12% on Ti", "3.79: up, empty, 45% on Ti, 33% on Sn, 22% on O", "3.91 (×2): up, empty, 54% on Sn, 28% on O, 18% on Ti", "3.99: up, empty, 66% on Sn, 30% on O", "3.11: down, empty, 42% on Sn, 31% on Ti, 27% on O", "3.72: down, empty, 65% on Sn, 27% on O, 7% on Ti", "3.92: down, empty, 67% on Sn, 29% on O"], "r²SCAN+rVV10 with spin–orbit coupling": ["0.56: filled", "2.40: empty", "2.52: empty", "2.63: empty", "2.73: empty", "2.80: empty", "2.98: empty", "3.08: empty", "3.34 (×3): empty"]}, "charge_correction_eV": 0.76, "nearest_atoms": ["Ti 0.00 0.00 0.23", "O 1.80 0.49 0.42", "O 0.35 -1.75 -0.42", "O -1.90 -0.33 -0.03", "O -0.32 1.82 -0.38", "Sn 2.06 1.92 -1.16", "Sn -2.00 -2.02 -1.39", "Sn -2.22 1.83 -1.38", "Sn 2.13 -2.03 -1.54"], "next_states_found": [{"higher_by_eV": {"HSE06": 0.25}, "net_spin_μB": 1, "structure": "One O lies 1.56 Å along the normal and 0.28 Å sideways from a site of O, with 1 Ti at 1.75 Å and 1 Sn at 2.09 Å. From it, that site's other neighbours are 2 Sn at 3.49 and 3.60 Å. One Ti lies 0.66 Å inwards and 0.28 Å sideways from a site of Sn, with 4 O at 1.75, 1.92, 1.94 and 2.02 Å and 4 Sn at 3.25 and 3.31 (×3) Å. Those two sites are 2.22 Å apart. Of the host's atoms, these have drawn apart: O–Sn from 2.22 to 2.70 Å. The sheet bends by 0.2 Å across the cell."}]}, {"charge": 0, "method": "HSE06", "net_spin_μB": 0, "structure": "One O lies 0.40 Å beyond the sheet's outer plane of atoms, with 1 Ti at 1.73 Å and 1 Sn at 2.15 Å. One Ti lies 0.75 Å inwards and 0.25 Å sideways from a site of Sn, with 4 O at 1.73, 1.92, 1.94 and 2.08 Å and 4 Sn at 3.01, 3.11 and 3.30 (×2) Å. A site of O is empty, and around it Sn–Sn is 3.56, 3.73 and 3.78 Å, against 3.54 and 3.78 Å in the perfect sheet. Those two sites are 2.22 Å apart. Of the host's atoms, these have drawn apart: O–Sn from 2.22 to 2.68 Å. The sheet bends by 0.2 Å across the cell.", "Bader_charges_e": ["O -1.22", "Ti +1.88"], "one_electron_levels_in_the_gap_eV": {"HSE06": ["1.37: filled, 48% on Sn, 32% on Ti, 19% on O", "3.67: empty, 56% on Sn, 27% on O, 17% on Ti", "3.95: empty, 49% on Sn, 26% on O, 25% on Ti"], "r²SCAN+rVV10 with spin–orbit coupling": ["0.04 (×2): filled", "1.25 (×2): filled", "3.06 (×2): empty", "3.10 (×2): empty", "3.37 (×2): empty"]}, "nearest_atoms": ["O 0.11 0.26 1.48", "Ti 0.02 -0.98 0.27", "O -1.80 -1.04 -0.32", "O 1.84 -1.19 -0.36", "O -0.06 -3.02 -0.10", "Sn -0.06 2.40 1.53", "Sn -1.84 0.85 -1.42", "O -1.66 2.37 0.10", "Sn 1.72 0.88 -1.37", "O 1.56 2.52 0.09", "Sn 1.81 -3.25 -1.32", "Sn -1.94 -3.09 -1.36"], "next_states_found": [{"higher_by_eV": {"HSE06": 0.2}, "net_spin_μB": 0, "structure": "One Ti lies 0.90 Å inwards and 0.10 Å sideways from a site of Sn, with 4 O at 1.84 (×2) and 2.04 (×2) Å and 4 Sn at 3.07 (×2), 3.12 and 3.33 Å. Of the host's atoms, these have drawn apart: O–Sn from 2.22 to 3.10 Å (×2). The sheet bends by 0.2 Å across the cell."}]}, {"charge": -1, "method": "HSE06", "net_spin_μB": 1, "structure": "One O lies 1.41 Å along the normal and 0.48 Å sideways from a site of O, with 1 Ti at 1.72 Å and 1 Sn at 2.14 Å. From it, that site's other neighbours are 1 Sn at 3.57 Å. One Sn lies 0.57 Å outwards and 0.61 Å sideways from a site of Sn, with 1 O at 2.23 Å, 1 Ti at 3.00 Å and 1 Sn at 3.15 Å. From it, that site's other neighbours are 2 O at 3.32 and 3.39 Å. One Ti lies 0.87 Å inwards and 0.32 Å sideways from a site of Sn, with 4 O at 1.72, 1.91, 1.97 and 2.14 Å and 4 Sn at 3.00, 3.24 (×2) and 3.36 Å. The sheet bends by 0.3 Å across the cell.", "largest_moments_μB": ["Sn 0.47", "Sn 0.23", "Ti 0.05"], "Bader_charges_e": ["O -1.21", "Sn +0.20", "Ti +1.95"], "one_electron_levels_in_the_gap_eV": {"HSE06": ["0.13: up, filled, 60% on Sn, 40% on O", "1.14: up, filled, 58% on Sn, 27% on Ti, 15% on O", "1.84: up, filled, 74% on Sn, 20% on O, 7% on Ti", "3.73: up, empty, 57% on Sn, 25% on O, 18% on Ti", "3.90: up, empty, 58% on Sn, 27% on O, 15% on Ti", "3.96: up, empty, 65% on Sn, 27% on O, 8% on Ti", "0.04: down, filled, 60% on Sn, 40% on O", "0.15: down, filled, 60% on Sn, 40% on O", "1.33: down, filled, 56% on Sn, 30% on Ti, 14% on O", "3.09: down, empty, 70% on Sn, 20% on O, 9% on Ti", "3.83: down, empty, 58% on Sn, 26% on O, 17% on Ti", "3.96: down, empty, 65% on Sn, 27% on O, 8% on Ti"], "r²SCAN+rVV10 with spin–orbit coupling": ["0.07 (×3): filled", "0.20 (×2): filled", "1.03: filled", "1.18: filled", "1.67: filled", "2.52: empty", "3.03: empty", "3.14: empty", "3.31: empty", "3.38: empty"]}, "charge_correction_eV": 0.73, "nearest_atoms": ["O 0.31 0.12 1.37", "Sn 1.07 -1.01 -1.69", "Ti -0.95 0.14 0.20", "O -1.61 -1.65 0.15", "O -0.93 2.02 -0.40", "O 2.50 -1.38 -0.02", "Sn 2.45 0.25 1.45", "O -3.01 0.49 -0.23", "O 2.40 1.92 0.08", "Sn 0.93 2.13 -1.51", "O 0.60 -3.62 0.42", "Sn -3.23 -1.67 -1.21", "Sn -2.98 2.25 -1.45"], "next_states_found": [{"higher_by_eV": {"HSE06": 0.23}, "net_spin_μB": 1, "structure": "One O lies 1.63 Å along the normal and 0.45 Å sideways from a site of O, with 1 Ti at 1.77 Å and 1 Sn at 2.07 Å. From it, that site's other neighbours are 2 Sn at 3.41 and 3.54 Å. One Ti lies 0.59 Å inwards and 0.25 Å sideways from a site of Sn, with 4 O at 1.77, 1.96 (×2) and 2.06 Å and 4 Sn at 3.12, 3.15, 3.28 and 3.31 Å. Those two sites are 2.22 Å apart. Of the host's atoms, these have drawn together: Sn–Sn from 3.78 to 3.18 Å. Of the host's atoms, these have drawn apart: O–Sn from 2.22 to 2.68 Å, O–Sn from 2.22 to 2.84 Å and O–Sn from 2.22 to 3.03 Å. The sheet bends by 0.3 Å across the cell."}]}, {"charge": -2, "method": "HSE06", "net_spin_μB": 0, "structure": "One O lies 1.37 Å along the normal and 0.43 Å sideways from a site of O, with 1 Ti at 1.74 Å and 1 Sn at 2.10 Å. From it, that site's other neighbours are 1 Sn at 3.46 Å. One Sn lies 0.59 Å outwards and 0.92 Å sideways from a site of Sn, with 1 O at 2.27 Å, 1 Ti at 2.89 Å and 1 Sn at 2.95 Å. From it, that site's other neighbours are 2 O at 3.45 and 3.48 Å. One Ti lies 0.84 Å inwards and 0.14 Å sideways from a site of Sn, with 4 O at 1.74, 1.93, 2.01 and 2.14 Å and 4 Sn at 2.89, 3.14, 3.27 and 3.33 Å. Of the host's atoms, these have drawn apart: O–Sn from 2.22 to 2.68 Å and O–Sn from 2.22 to 2.96 Å. The sheet bends by 0.3 Å across the cell.", "Bader_charges_e": ["O -1.22", "Sn +0.07", "Ti +1.91"], "one_electron_levels_in_the_gap_eV": {"HSE06": ["0.03: filled, 60% on Sn, 39% on O", "0.09: filled, 61% on Sn, 39% on O", "0.13: filled, 62% on Sn, 38% on O", "0.20: filled, 60% on Sn, 40% on O", "1.26: filled, 59% on Sn, 28% on Ti, 12% on O", "1.88: filled, 74% on Sn, 17% on O, 9% on Ti", "3.69: empty, 63% on Sn, 25% on O, 13% on Ti", "3.91: empty, 68% on Sn, 27% on O, 5% on Ti"], "r²SCAN+rVV10 with spin–orbit coupling": ["0.07 (×4): filled", "0.14 (×4): filled", "0.24 (×2): filled", "1.24 (×2): filled", "1.80 (×2): filled", "3.14 (×2): empty"]}, "charge_correction_eV": 2.93, "nearest_atoms": ["O 0.02 0.67 1.38", "Sn 0.47 -0.44 -1.71", "Ti -1.34 0.58 0.30", "O -2.02 -1.20 0.60", "O 1.98 -0.91 -0.08", "O -1.45 2.53 -0.20", "Sn 2.12 0.64 1.41", "O -3.33 0.71 -0.45", "O 0.20 -3.31 0.17", "Sn 0.61 2.50 -1.49", "O 2.11 2.41 0.10", "Sn -3.16 -1.50 -1.17", "Sn 2.03 -2.91 1.15", "Sn -3.33 2.62 -1.42"]}], "lowest_neutral_shapes_of_the_search": [{"method": "r²SCAN+rVV10, roughly, in the small cell", "above_the_lowest_eV": 0.0, "net_spin_μB": 0, "structure": "One O lies 1.53 Å along the normal and 0.46 Å sideways from a site of O, with 1 Ti at 1.73 Å and 1 Sn at 2.16 Å. From it, that site's other neighbours are 4 O at 2.90, 2.94, 2.97 and 3.04 Å and 2 Sn at 3.31 and 3.49 Å. One Ti lies 0.74 Å inwards and 0.19 Å sideways from a site of Sn, with 4 O at 1.73, 1.94 (×2) and 2.09 Å and 4 Sn at 3.03, 3.09 and 3.31 (×2) Å. Those two sites are 2.21 Å apart. The sheet bends by 0.2 Å across the cell."}, {"method": "r²SCAN+rVV10, roughly, in the small cell", "above_the_lowest_eV": 0.19, "net_spin_μB": 0, "structure": "One Ti lies 0.89 Å inwards from a site of Sn, with 4 O at 1.84 (×2) and 2.05 (×2) Å and 4 Sn at 3.05 (×2), 3.13 and 3.34 Å. Of the host's atoms, these have drawn apart: O–Sn from 2.21 to 3.13 Å and O–Sn from 2.21 to 3.14 Å. The sheet bends by 0.1 Å across the cell."}, {"method": "r²SCAN+rVV10, roughly, in the small cell", "above_the_lowest_eV": 0.36, "net_spin_μB": 0, "structure": "One Ti lies 0.92 Å inwards and 0.21 Å sideways from a site of Sn, with 4 O at 1.92 (×2) and 1.95 (×2) Å and 4 Sn at 3.10, 3.14 (×2) and 3.17 Å."}, {"method": "r²SCAN+rVV10, roughly, in the small cell", "above_the_lowest_eV": 0.88, "net_spin_μB": 2, "structure": "One O lies 1.38 Å along the normal and 0.28 Å sideways from a site of O, with 1 Ti at 1.79 Å and 1 Sn at 2.08 Å. From it, that site's other neighbours are 4 O at 2.84, 2.87, 2.90 and 2.96 Å and 2 Sn at 3.15 and 3.36 Å. One Ti lies 0.47 Å inwards and 0.09 Å sideways from a site of Sn, with 4 O at 1.79, 1.94 (×2) and 2.08 Å and 5 Sn at 3.32 (×3), 3.37 and 3.52 Å. Those two sites are 2.21 Å apart."}], "run_times": ["r²SCAN+rVV10 single point in our DFT code (64 atoms): 26 s on 4 vCPUs (AMD EPYC).", "r²SCAN+rVV10 rough relaxations of the search, up to eight in turn, in our DFT code, 16 runs (64 atoms): 204 to 7,456 s each on 4 vCPUs (AMD EPYC 9755).", "relaxations with a learned potential, and not DFT (64 atoms): 8 s on one shared H100.", "r²SCAN+rVV10 single point in our DFT code, 7 runs (100 atoms): 32 to 153 s each on 16 vCPUs (AMD EPYC, AMD EPYC 9755).", "r²SCAN+rVV10 relaxation in our DFT code, 13 runs (100 atoms): 142 to 570 s each on 16 vCPUs (AMD EPYC 9755).", "HSE06 single point in our DFT code (100 atoms): 16 s on one H200.", "HSE06 relaxation in our DFT code, 17 runs (100 atoms): 15 to 39 s each on one H100.", "HSE06 search for a lower electronic state in our DFT code, 5 runs (100 atoms): 34 to 55 s each on one H100.", "r²SCAN+rVV10 search for a lower electronic state in our DFT code, 5 runs (100 atoms): 250 to 571 s each on 16 vCPUs (AMD EPYC 9755).", "screened hybrid single point in our DFT code (100 atoms): 31 s on one H200.", "screened hybrid single point with a search for a lower electronic state in our DFT code, 5 runs (100 atoms): 40 to 132 s each on one H100.", "rev-vdW-DF2 single point in our DFT code (100 atoms): 28 s on 16 vCPUs (AMD EPYC).", "rev-vdW-DF2 relaxation with a search for a lower electronic state in our DFT code, 5 runs (100 atoms): 174 to 453 s each on 16 vCPUs (AMD EPYC 9755).", "r²SCAN+rVV10 spin–orbit single point in our DFT code (100 atoms): 14 s on one H100.", "r²SCAN+rVV10 spin–orbit single point with a search for a lower electronic state in our DFT code, 5 runs (100 atoms): 16 to 27 s each on one H100."]}